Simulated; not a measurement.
{"property": "capture of carriers at a defect's level", "host": "4H-SiC", "formula": "SiC", "space_group": "P6_3mc", "defect": "Ti on a site of Si next to an interstitial O", "symbol": "Ti_Si–O_i", "level": "(+1/0)", "lies_on": "the quasi-cubic site of Si", "series": ["Capture at the levels of Ti_Si–O_i in 4H-SiC", "Capture at the (+1/0) level of Ti_Si in 4H-SiC, alone and with a neighbouring defect", "Capture at the (+1/0) level of O_i in 4H-SiC, alone and with a neighbouring defect"], "method": "Every value is calculated by DFT, and not measured, in our plane-wave PAW DFT code. Each is under its method's name: the screened hybrid HSE06; DD-r²SCAN, which is r²SCAN with a share of 1/ε∞ = 0.151 of unscreened exact exchange; the middle-range hybrid HISS; or plain r²SCAN, whose gap is too narrow. The cell has 160 sites, on r²SCAN's lattice, with a shifted 2×2×2 k-mesh and smooth cutoffs centred on 510 eV (HSE06 and HISS) and 540 eV (DD-r²SCAN and r²SCAN). Each charge's start came from a search of many sites, shapes and spins in r²SCAN and HSE06, on an earlier build. HSE06 relaxed those starts. To find two states that a downhill path joins, one charge's structure is then given the other charge and relaxed. Each method relaxed both states at those spins, and followed each along the line through the minima, with closed shells kept unpolarised. Lower electronic states were searched for at both minima's structures, and not at the other points. The points take a looser SCF tolerance than the default, which moved a test's energy by under 0.2 meV. Where the carrier leaves its orbital on the defect, the difference of the two curves is extended as a straight line. Levels have Kumagai and Oba's correction (Phys. Rev. B 89, 195205), and count from that method's own band edges. The ions beyond the cell are added, as a second vibration that a point charge displaces, to the relaxation energies, Huang–Rhys factors, light, barriers and cross-sections. Cross-sections follow Alkauskas, Yan and Van de Walle (Phys. Rev. B 90, 075202), on each method's anharmonic curves. All take HSE06's electron–phonon coupling with the bands within 26 meV of the edge, uncorrected for the cell's charge, and a point charge's Sommerfeld factor at HSE06's harmonic mean mass. That analysis is by our own code. There is no spin–orbit coupling, dispersion term, vibrational entropy or narrowing of the gap by vibrations.", "lab_check": {"result": "This kind missed most of the marks that were set before it was compared with measurements. Only its levels passed. The figures are HSE06's, mostly for Si, Ge and GaN, and no gate oxide or silicon nitride was checked.", "levels": "Passed in HSE06 and DD-r²SCAN, and missed in the other two. 55 of 57 were found, and missed by 0.13 eV on average (10% of the gap), and by up to 0.67. DD-r²SCAN's missed by 0.13, HISS's by 0.18 and r²SCAN's by 0.28. Differences within a host missed by 0.14 eV, which is 90% of their mean size, though those over 0.2 eV had the right sign in 93% of pairs. The only three in oxides (Ga₂O₃ and ZnO) were all about 0.4 eV too shallow (34 to 71% of their depth). HSE06's gaps of GaN and AlN are 8% too narrow, and the other hybrids' 5 to 16% too wide. Oxides' gaps may be further off.", "relaxation_energies": "Missed. 20 were too large by 0.17 eV on average (53% of the measured mean), as an offset and not a factor, and the other hybrids' were larger still. In GaN about 0.07 eV of that comes from how the measured ones are defined. Changes within a host were good to 28%, and those over 0.1 eV had the right sign in 96% of pairs. Ten phonon energies were 37% too low, largely as they leave out the ions beyond the cell.", "light": "Missed. All 16 energies were too low, by 0.45 eV on average (17%; DD-r²SCAN's missed by 12% and HISS's by 11%) and by up to 1.3 in ZnO, though changes over 0.2 eV within a host all had the right sign. Ten widths in GaN were within 11% on average, but their order was unreliable.", "cross_sections": "Missed badly. 30 of 44 got a value. The 16 that release under three times their relaxation energy were off by a median factor of 10, and by up to 10⁵. The other 14 were off by a median factor of about 6,000, and by up to 10¹⁰ or more, nearly all too low, as were all 7 at attractive centres.", "barriers": "Missed. The cross-sections' own had a value for only 11, which missed by 0.02 eV on average, or as much as their size. Of the 16 classical barriers on the curves, 8 were under 0.1 eV, and the rest were 0.12 to 2.3 eV. So a high barrier or a small cross-section here doesn't show that the real capture is slow."}, "known_error": "A random sample, of 69 levels of 25 defects, was repeated in HSE06 in a cell about twice as large, at one k-point. In gaps over 2 eV the levels moved by 0.3% of the gap on average, the relaxation energies by 1.5% of their mean and the barriers by 5% of theirs. In narrower gaps those were 1.3%, 7% and 27%, the last mostly in a few cases. Cross-sections typically moved under twofold, but at worst by over 10⁵ (in Ge). By the later, fuller set of those repeats, about one in nine distances between the minima, and one in seven Huang–Rhys factors, moved by 10% or more. Searching 26 crossings in all coordinates changed their barriers by about 20% of their mean, and lowered 5 by over 0.1 eV. In a small cell, VASP's HSE06 repeated 172 sums of the two relaxation energies to 0.3% of their mean in the wider gaps, and to 0.5% in the narrower. In one more it ended in another electronic state, and was 55% higher. A barrier that rests on an extended curve is rough. Searching 61 defects again, with three times the random moves, found a lower state at 7 of their 183 stable charges (4%).", "definitions": "Q is the mass-weighted distance along the straight line from the higher charge's minimum (x = 0) to the lower's (x = 1). A charge's relaxation energy is its energy at the other's structure above its own minimum. Its phonon energy is from the cell's curvature along Q about that minimum, and its Huang–Rhys factor counts the phonons in its relaxation. A barrier on the curves is the least classical energy at which the two states meet, with the carrier at its band's edge. Tunnelling or a crossing off the line can make a real activation energy far lower, and a repulsive centre's field adds to it. Marcus's is (released − λ)²/4λ, for the mean relaxation energy λ, where the two are within twofold. A capture is inverted if it releases more than the final charge's relaxation energy. Light's energies are vertical ones, between the level and that band's edge. They're given where they lie in the gap and both charges keep the carrier on the defect, and don't show that it glows. A width is at half height, for a Gaussian. It takes one vibration along the line for all those in the cell, and so is narrower than they would give wherever soft and stiff ones both take part. A cross-section is for direct capture by many phonons alone, into one final structure, and is the coefficient over √(3kT/m), with the density-of-states mass. It leaves out capture through excited or hydrogen-like states, other vibrations, Auger capture and light, so a real one can be far larger. The carrier is taken to be in its band, though many oxides trap holes by themselves. A host's atom between the sites, with an empty site beside it, has sometimes just swung aside by about 1 Å, with its bonds whole. A small v is a vacancy.", "notes_with_values_in_HSE06_unless_they_name_another_method": ["Some of these results are doubtful; see the notes after them."], "band_gap_eV": {"HSE06": 3.14, "DD-r²SCAN": 3.5, "HISS": 3.68, "r²SCAN": 2.61}, "level_above_valence_band_eV": {"HSE06": 0.09, "DD-r²SCAN": 0.26, "HISS": 0.33, "r²SCAN": -0.18}, "distance_between_the_minima_u½Å": {"HSE06": 1.37, "DD-r²SCAN": 1.38, "HISS": 1.45, "r²SCAN": 1.3}, "longest_move_of_an_atom_Å": {"HSE06": 0.18, "DD-r²SCAN": 0.18, "HISS": 0.19, "r²SCAN": 0.17}, "part_of_each_relaxation_energy_from_ions_beyond_the_cell_eV": 0.09, "states": [{"charge": 1, "net_spin_μB": 1, "structure_in_HSE06": "One Ti lies on a 4-fold site of Si, with 1 O at 1.93 Å and 5 C at 1.97 to 2.83 Å. One O lies 0.86 Å from a 4-fold site of C, with 1 C at 1.36 Å, 1 Si at 1.69 Å and 1 Ti at 1.93 Å. Those two atoms are 1.93 Å apart. Of the host's other atoms, these have drawn apart: Si–C from 1.89 to 2.67 Å.", "relaxation_is_a_rough_one_from_an_extended_curve_in": "HSE06, DD-r²SCAN and r²SCAN", "relaxation_energy_eV": {"HSE06": 0.63, "DD-r²SCAN": 0.66, "HISS": 0.76, "r²SCAN": 0.5}, "phonon_energy_meV": {"HSE06": 46, "DD-r²SCAN": 46, "HISS": 46, "r²SCAN": 44}, "Huang_Rhys_factor": {"HSE06": 13.0, "DD-r²SCAN": 13.0, "HISS": 15.0, "r²SCAN": 10.0}}, {"charge": 0, "net_spin_μB": 0, "structure_in_HSE06": "One Ti lies on a 4-fold site of Si, with 1 O at 1.91 Å and 4 C at 2.01 to 2.05 Å. One O lies 0.91 Å from a 4-fold site of C, with 1 C at 1.40 Å, 1 Si at 1.63 Å and 1 Ti at 1.91 Å. Those two atoms are 1.91 Å apart. Of the host's other atoms, these have drawn apart: Si–C from 1.89 to 2.76 Å.", "relaxation_energy_eV": {"HSE06": 0.8, "DD-r²SCAN": 0.81, "HISS": 0.92, "r²SCAN": 0.7}, "phonon_energy_meV": {"HSE06": 65, "DD-r²SCAN": 65, "HISS": 66, "r²SCAN": 63}, "Huang_Rhys_factor": {"HSE06": 12.0, "DD-r²SCAN": 12.0, "HISS": 13.0, "r²SCAN": 10.0}}], "electron_capture": {"reaction": "Ti_Si–O_i(+1) + e⁻ → Ti_Si–O_i(0)", "centre": "attractive", "energy_released_eV": {"HSE06": 3.05, "DD-r²SCAN": 3.24, "HISS": 3.35, "r²SCAN": 2.79}, "barrier_rests_on_an_extended_curve_in": "HSE06, DD-r²SCAN, HISS and r²SCAN", "Marcus's_barrier_eV": {"HSE06": 1.92, "DD-r²SCAN": 2.12, "HISS": 1.88, "r²SCAN": 2.0}, "emitted_light_eV": {"HSE06": 2.25, "DD-r²SCAN": 2.43, "HISS": 2.43, "r²SCAN": 2.09}, "its_width_at_0_K_eV": {"HSE06": 0.51, "DD-r²SCAN": 0.52, "HISS": 0.55, "r²SCAN": 0.49}, "doubts_on_the_cross_section": "In HSE06 the capture releases over three times its relaxation energy, where one vibration gives far too little, and other routes usually take over. An attractive centre often captures much faster through its hydrogen-like states.", "direct_multiphonon_cross_section_at_300_K_cm²": {"HSE06": "under 1e-24", "DD-r²SCAN": "under 1e-24", "HISS": "under 1e-24", "r²SCAN": "under 1e-24"}, "in_HSE06": {"coupling_eV_per_u½Å": 0.019, "coupling_taken_at": "Ti_Si–O_i(+1)", "Sommerfeld_factor_at_300_K": 9.5}}, "hole_capture": {"reaction": "Ti_Si–O_i(0) + h⁺ → Ti_Si–O_i(+1)", "centre": "neutral", "energy_released_eV": {"HSE06": 0.09, "DD-r²SCAN": 0.26, "HISS": 0.33, "r²SCAN": -0.18}, "barrier_on_the_curves_eV": {"DD-r²SCAN": 0.07, "HISS": 0.07}, "Marcus's_barrier_eV": {"HSE06": 0.13, "DD-r²SCAN": 0.08, "HISS": 0.08, "r²SCAN": 0.26}, "absorbed_light_that_frees_the_carrier_eV": {"HSE06": 0.89, "DD-r²SCAN": 1.08, "HISS": 1.25, "r²SCAN": 0.52}, "direct_multiphonon_cross_section_at_300_K_cm²": {"HSE06": 6.5e-17, "DD-r²SCAN": 8.5e-16, "HISS": 8.7e-16, "r²SCAN": 1.5e-19}, "its_range_among_the_hybrids_in_decades": 1.1, "in_HSE06": {"coupling_eV_per_u½Å": 0.041, "coupling_taken_at": "Ti_Si–O_i(+1)", "Sommerfeld_factor_at_300_K": 1.0, "coefficient_at_300_K_cm³_per_s": 6e-10, "cross_section_cm²": {"150 K": 2.4e-17, "450 K": 1.4e-16}, "its_activation_energy_near_300_K_eV": 0.05}}, "agreement_between_methods": {"the_level_lies": {"in the gap's lower half": "HSE06, DD-r²SCAN and HISS", "outside the gap": "r²SCAN"}, "the_lower_barrier_on_the_curves_is": {"the hole's": "HSE06, DD-r²SCAN, HISS and r²SCAN"}, "the_electron's_capture_is": {"inverted": "HSE06, DD-r²SCAN, HISS and r²SCAN"}, "the_hole's_capture_is": {"not inverted": "HSE06, DD-r²SCAN, HISS and r²SCAN"}, "range_of_λ_among_the_hybrids_as_percent_of_its_mean": 17}, "atoms_in_HSE06": {"orbital_that_takes_the_carrier": "By Löwdin's projections at x = 0.5 and one k-point, which can make like atoms differ, it has 44% on C1 (mostly p) and 20% on Ti1 (mostly d), and 5% on the half of the atoms that is furthest from the defect.", "bonds_and_near_distances_that_change_most_Å_from_+1_to_0": ["C1–Ti1 2.341 → 2.045", "C5–Ti1 2.829 → 2.981", "Si1–O1 1.690 → 1.628", "C2–Ti1 1.971 → 2.009", "C3–Ti1 1.971 → 2.009", "C1–O1 1.359 → 1.398"], "columns": "atom | place at x = 0, in Å from the defect's middle | move to x = 1, in Å | moments at x = 0 and 1, in μB | Bader charges likewise", "nearest_atoms": ["O1 | 0.32 0.18 0.89 | 0.07 0.04 0.05 | 0.09 0.00 | -1.44 -1.44", "Ti1 | -0.32 -0.18 -0.89 | -0.04 -0.02 0.12 | 0.15 0.00 | 1.91 1.91", "C1 | -0.78 -0.45 1.39 | -0.03 -0.02 -0.18 | 0.42 0.00 | -0.91 -1.30", "Si1 | 1.49 0.86 1.90 | 0.02 0.01 0.02 | 0.02 0.00 | 2.96 2.98", "C2 | 1.33 -1.17 -1.33 | -0.01 0.00 0.01 | 0.00 0.00 | -2.60 -2.65", "C3 | -0.35 1.74 -1.33 | -0.01 -0.01 0.01 | 0.00 0.00 | -2.60 -2.65", "C4 | -2.02 -1.17 -1.28 | -0.03 -0.02 -0.04 | 0.03 0.00 | -2.61 -2.67", "C5 | -0.36 -0.21 -3.72 | 0.00 0.00 -0.03 | 0.00 0.00 | -2.83 -2.84", "C6 | -0.37 -2.02 3.80 | 0.00 0.01 -0.02 | 0.03 0.00 | -2.84 -2.86"]}, "curves_in_HSE06": {"columns": "x | Q in u½Å | the cell's energy in eV above its own minimum, of Ti_Si–O_i(+1) | of Ti_Si–O_i(0). Brackets mark a point that the curve leaves out, as one charge's electrons are changing their state there or before it, and a dash one that wasn't obtained.", "points": ["-2.89 | -3.96 | 2.678 | –", "-2.08 | -2.84 | 1.396 | (3.908)", "-1.23 | -1.68 | 0.544 | 2.539", "-0.53 | -0.72 | 0.117 | 1.437", "0.00 | 0.00 | 0.000 | 0.707", "0.25 | 0.34 | 0.030 | 0.425", "0.50 | 0.68 | 0.127 | 0.202", "0.75 | 1.03 | 0.292 | 0.054", "1.00 | 1.37 | (0.380) | 0.000", "1.41 | 1.93 | (0.554) | 0.176", "1.74 | 2.38 | – | 0.637", "2.06 | 2.82 | – | 1.439", "2.36 | 3.23 | – | 2.644"]}, "host_crystal": {"primitive_cell_Å": ["3.0779 0.0000 0.0000", "-1.5390 2.6655 0.0000", "0.0000 0.0000 10.0772"], "supercell_matrix": [[0, 4, 0], [2, -1, -1], [-5, -2, 0]], "nearest_image_Å": 12.3, "means_over_directions_in_r²SCAN": {"optical_permittivity": 6.64, "static_permittivity": 10.0, "mean_longitudinal_optical_phonon_meV": 121}, "masses_of_one_band_and_valley_in_HSE06": {"electron": {"density_of_states": 0.35, "harmonic_mean": 0.34}, "hole": {"density_of_states": 1.6, "harmonic_mean": 0.68}}}, "notes_on_the_results": {"notes_with_values_in_HSE06_unless_they_name_another_method": ["In r²SCAN the level lies outside the gap, so one of the two charges would give up its carrier to a band."]}, "run_times": ["HSE06 relaxation and search for lower electronic states in our DFT code, 3 runs (161 atoms): 27 to 36 s each on one H100.", "HSE06 in our DFT code: both charges' relaxations, the points of both curves, and the searches for lower electronic states (161 atoms): 207 s on one H100.", "HSE06 relaxation of the perfect supercell, and band edges in the primitive cell, in our DFT code (160 atoms): 17 s on one H200.", "HSE06 electron–phonon couplings with the band edges in our DFT code (161 atoms): 143 s on one H100.", "DD-r²SCAN in our DFT code: both charges' relaxations, the points of both curves, and the searches for lower electronic states (161 atoms): 309 s on one H100.", "DD-r²SCAN relaxation of the perfect supercell, and band edges in the primitive cell, in our DFT code (160 atoms): 22 s on one H200.", "HISS in our DFT code: both charges' relaxations, the points of both curves, and the searches for lower electronic states (161 atoms): 306 s on one H100.", "HISS relaxation of the perfect supercell, and band edges in the primitive cell, in our DFT code (160 atoms): 24 s on one H200.", "r²SCAN in our DFT code: both charges' relaxations, the points of both curves, and the searches for lower electronic states (161 atoms): 1,872 s on 32 vCPUs (Intel Xeon Platinum 8488C).", "r²SCAN relaxation of the perfect supercell, and band edges in the primitive cell, in our DFT code (160 atoms): 27 s on 32 vCPUs (AMD EPYC)."]}